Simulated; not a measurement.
{"step": "AlH(CH3)I* → Al(CH3)I* + H*", "face": "θ-CuAl₂(001)", "about": "Part of a network of reactions for the thermal atomic layer deposition of CuAl2 on itself. The slab was cut from the crystal at rev-vdW-DF2's lattice (a = 6.044, c = 4.870 Å), and is 7.1 Å thick, with its lowest 55% of atoms held and Al outermost. In rev-vdW-DF2 it had the lowest surface energy of 29 endings of 9 low-index faces that aren't polar, each in its smallest cell, at chemical potentials midway between those of the film's equilibria with its two neighbouring solids. In rev-vdW-DF2's tests of this slab with Cl, CO and an adatom, a finer k-mesh than the energies' moved an energy of adsorption by up to 0.07 eV (5.8%), a wider cell (where the site was the same) by 0.02 eV (1.8%), and more held layers by 0.10 eV (8.0%), where the percentages are of those energies' mean size. The film is taken to be this form of the crystal, though it may grow in another, or be amorphous.", "method": "Plane-wave PAW DFT in our DFT code. rev-vdW-DF2 made the structures and vibrations, from starts that learned potentials proposed, and r²SCAN+rVV10, optB88-vdW and RPBE are single points on those structures. optB88-vdW is close kin to rev-vdW-DF2, so their agreement shows little, and RPBE has no dispersion, so it binds large fragments too weakly. A star marks what is adsorbed. Each fragment is alone in its cell on a clean face, where a film that grows is crowded and rough. Energies are electronic, with no zero-point energy unless they say so. The slab is Al64Cu24, with its lowest 48 atoms held, in a cell of 1.46 nm² by 25 Å, with a dipole correction. Its k-mesh is 3×3 for structures and 3×3 for energies, which are extrapolated from a Gaussian smearing of 0.2 eV. Each energy had a search for lower electronic states. rev-vdW-DF2's also tested for a magnet, and the other methods have spin only where it found one. Wavenumbers are with the slab held still, so by the reduced mass the stretch of a bond to one of its atoms is too low, by up to about half where that atom is much the lighter. Reactants and products are each at their lowest found, and apart, from runs that aren't among those timed here. Free molecules and solids were relaxed in rev-vdW-DF2 too, in cells and meshes of their own, and each method has one cutoff for them and the slab. Atoms count as bonded within 1.22 times the sum of their covalent radii plus 0.1 Å, and hollows of different stacking aren't told apart.", "search": "The learned potential PET-MAD began 18 scans and 40 guesses with the bonds half made, and refined the lowest, which it also tried at 24 other places. Another learned potential climbed from 32 copies of the lowest tops. DFT tried 3 of the lowest paths, and a lower one may exist. Moves between sites and conformers are taken to be faster than the step. One calculator jumped between all these structures, which is the likely cause of any warning on its trajectory's energy.", "known_errors": ["Against 15 barriers of small molecules on Ru, Rh, Ir and NiAl, derived from measurements (three are those of functionals that match molecular beams, one of them RPBE), the mean absolute error was 0.41 eV (46% of the mean size) in rev-vdW-DF2, 0.50 (55%) in r²SCAN+rVV10, 0.35 (39%) in optB88-vdW and 0.16 (18%) in RPBE. On average rev-vdW-DF2 put the 7 from the gas 0.56 eV (77%) too low, the 5 splittings on the surface 0.29 eV (31%) too low and the 3 recombinations 0.28 eV (22%) too high. In rev-vdW-DF2, 29 differences between them of over 0.2 eV (0.87 on average) were 58% off, and 86% had the right sign. So rev-vdW-DF2 missed our pass mark (0.2 eV and 25%, with differences under 50% off and 85% right in sign). RPBE met it. Trends between faces are barely tested. No measured case had a halogen, a precursor or a large ligand, or was on Mo or a silicide.", "In all 26 whole reactions that were checked against tabulated enthalpies (of metal halides, carbonyls and RuO₄), all four methods put the way from the gaseous precursor to the film too far uphill, by a mean 1.6 to 1.9 eV a molecule (47% to 57% of the mean size). Their spread doesn't show this error, and how it's shared among the steps is unknown.", "A random 162 steps were searched again on PET-MAD alone, about three times as hard and from another seed. In rev-vdW-DF2 its top was over 0.1 eV lower (about 14% of a typical barrier) in 24, and that much higher in 11. Only 10 of the lower ones were converged saddles that lead to the products, and those were at most 0.5 eV lower.", "As a test of the program alone, VASP made r²SCAN+rVV10 single points on the same structures for 1099 steps of smaller fragments without spin. Its barriers differed from our DFT code's by a mean 0.004 eV (0.6% of their mean size), and by at most 0.03."], "outcome": "The top is a saddle that was converged on DFT's forces, with a negative curvature along its mode. DFT relaxations from its two sides gave the structures before and after it. Those could stop at 0.05 eV/Å, so either may be a shelf and no true minimum.", "top_above_the_reactants_eV": {"rev-vdW-DF2": 0.49, "r²SCAN+rVV10": 0.56, "optB88-vdW": 0.45, "RPBE": 0.49, "range": "0.11 eV, 22% of their mean size (0.11 eV without RPBE)"}, "top_above_the_free_molecule_eV": {"rev-vdW-DF2": -1.39, "r²SCAN+rVV10": -1.51, "optB88-vdW": -1.46, "RPBE": -0.76, "range": "0.75 eV, 59% of their mean size (0.12 eV without RPBE)", "signs": "agree"}, "reaction_energy_eV": {"rev-vdW-DF2": 0.22, "r²SCAN+rVV10": 0.37, "optB88-vdW": 0.14, "RPBE": 0.17, "range": "0.23 eV, 102% of their mean size (0.23 eV without RPBE)", "signs": "agree"}, "rates": {"about": "By transition-state theory, at kT/h over the highest in free energy of the top and the two sides, with no tunnelling, diffusion or count of equivalent paths. Where two fragments meet, a constant is per site, and is to be multiplied by both coverages. The adsorbate's atoms vibrate harmonically on a rigid slab, with imaginary modes and those under 50 cm⁻¹ raised to that, which understates the entropy of what is loosely bound.", "°C": [200, 300, 400], "forward": {"rev-vdW-DF2_zero_point_change_to_the_top_eV": -0.06, "rev-vdW-DF2_prefactor_over_the_top_at_300_°C_per_s": "9.6e+12", "log10_rate_constant_per_s": {"rev-vdW-DF2": [8.4, 9.2, 9.8], "r²SCAN+rVV10": [7.6, 8.6, 9.3], "optB88-vdW": [8.8, 9.6, 10.1], "RPBE": [8.4, 9.2, 9.9], "range": [1.2, 1.0, 0.8], "range_without_RPBE": [1.2, 1.0, 0.8]}}, "backward": {"rev-vdW-DF2_zero_point_change_to_the_top_eV": -0.03, "rev-vdW-DF2_prefactor_over_the_top_at_300_°C_per_s": "7.2e+12", "log10_rate_constant_per_s": {"rev-vdW-DF2": [10.2, 10.7, 11.0], "r²SCAN+rVV10": [11.1, 11.4, 11.7], "optB88-vdW": [9.8, 10.3, 10.7], "RPBE": [9.7, 10.3, 10.7], "range": [1.4, 1.1, 1.0], "range_without_RPBE": [1.3, 1.1, 1.0]}}, "from_the_gas": {"about": "Of an ideal gas that is trapped at every collision, and then either leaves or takes this step, on 15 sites a nm².", "collisions_per_site_and_s_at_10_Pa": [6200.0, 5600.0, 5200.0], "log10_chance_per_collision": {"rev-vdW-DF2": [0.0, 0.0, 0.0], "r²SCAN+rVV10": [0.0, 0.0, 0.0], "optB88-vdW": [0.0, 0.0, 0.0], "RPBE": [0.0, 0.0, 0.0], "range": [0.0, 0.0, 0.0], "range_without_RPBE": [0.0, 0.0, 0.0]}}}, "in_rev-vdW-DF2": {"apart": {"AlH(CH3)I*": "Al to 2 Al; H to 1 Al; I to 1 Al", "Al(CH3)I*": "Al to 2 Al; I to 1 Al", "H*": "H to 1 Al"}, "along_the_path": {"before": {"eV_against_the_top_on_the_structures_mesh": -0.45, "parting_Al1–H6_Å": 1.84, "bonded": "Al to 3 Al; H to 1 Al; I to 1 Al"}, "top": {"eV_against_the_top_on_the_structures_mesh": 0.0, "parting_Al1–H6_Å": 3.45, "bonded": "Al to 2 Al; H to 1 Al; I to 1 Al"}, "after": {"eV_against_the_top_on_the_structures_mesh": -0.29, "parting_Al1–H6_Å": 4.34, "bonded": "Al to 2 Al; H to 2 Al; I to 1 Al"}}, "at_the_top": {"bonds_to_the_slab_Å": {"Al1–Al(s)": [2.62, 2.62], "H6–Al(s)": [1.63], "I7–Al(s)": [2.77]}, "own_bonds_Å": {"Al1–C2": 1.97, "C2–H3": 1.1, "C2–H4": 1.1, "C2–H5": 1.1, "Al1–I7": 2.73}, "bader_charge_e": -0.61, "bader_charges_e": {"Al1": 1.54, "C2": -0.71, "H3": 0.0, "H4": 0.0, "H5": 0.01, "H6": -0.7, "I7": -0.74}, "work_function_eV": {"clean": 4.06, "with_it": 4.31}, "largest_move_of_a_slab_atom_Å": 0.56, "wavenumbers_cm-1": "360i 30 48 67 80 82 118 180 184 228 407 612 635 655 1160 1395 1399 1658 2934 3015 3019", "structure_Å": "Al1 0.00 0.00 2.25; C2 0.72 0.73 3.93; H3 1.24 -0.06 4.51; H4 -0.08 1.14 4.56; H5 1.45 1.53 3.72; H6 2.39 2.38 1.52; I7 -1.86 -1.87 2.94; Al(s) 1.19 -1.31 0.32; Al(s) -1.31 1.19 0.32; Al(s) 1.93 1.93 0.02; Al(s) -2.16 -2.17 0.20"}}, "notes": ["No barrier was sought between the gas and its adsorbed state."], "run_times": ["a search for a fragment's poses with the learned potential PET-MAD (95 atoms): 843 s on 16 vCPUs (AMD EPYC).", "a search for a step's saddles with the learned potential PET-MAD (95 atoms): 597 s on 16 vCPUs (AMD EPYC).", "rev-vdW-DF2 search for a saddle and its ends in our DFT code, with the learned potential PET-MAD choosing the steps (95 atoms): 1,822 s on 16 vCPUs (Intel Xeon).", "rev-vdW-DF2 relaxation of a slab in our DFT code (88 atoms): 45 s on 16 vCPUs (AMD EPYC).", "rev-vdW-DF2 single point on a slab in our DFT code, with a search for lower electronic states, 3 runs (88 to 95 atoms): 29 to 335 s each on 16 vCPUs (AMD EPYC).", "r²SCAN+rVV10 single point on a slab in our DFT code, with a search for lower electronic states, 2 runs (88 to 95 atoms): 112 to 222 s each on 16 vCPUs (AMD EPYC).", "optB88-vdW single point on a slab in our DFT code, with a search for lower electronic states, 2 runs (88 to 95 atoms): 32 to 79 s each on 16 vCPUs (AMD EPYC).", "RPBE single point on a slab in our DFT code, with a search for lower electronic states, 2 runs (88 to 95 atoms): 34 to 64 s each on 16 vCPUs (AMD EPYC).", "searches for saddles and their ends with a learned potential, and not DFT (95 atoms): 16 s on one shared H100.", "rev-vdW-DF2 force constants of an adsorbate by finite differences in our DFT code, 2 runs (95 atoms): 674 to 811 s each on 16 vCPUs (AMD EPYC)."]}